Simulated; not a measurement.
{"formula": "Ti2Pt2GaSb", "space_group": "I-42d", "property": "Seebeck coefficient against doping and temperature", "of": {"carriers": "electrons"}, "method": {"name": "Boltzmann equation at a constant relaxation time, on r²SCAN's bands with spin–orbit coupling", "program": "The DFT code and BoltzTraP2 26.3.1", "known_error": "In our tests on 18 doped crystals with gaps under 1 eV in r²SCAN, it missed 76 measured coefficients by 24 μV/K in the median, and nine in ten by under 100."}, "notes": ["BoltzTraP2 interpolated the bands from 91 k-points that symmetry leaves distinct, and misses further points near the edges by about 2 meV.", "In an intermetallic compound of a transition metal, HSE06 can make the gap far too wide.", "Each mass is that of one parabolic band with as many electrons and the same conductivity or Seebeck coefficient. Those are of the electrons alone, and count the undoped crystal's own among them.", "The values without an axis are for grains of all orientations side by side.", "While one sign of carrier conducts, the coefficient depends on how the relaxation time changes with energy, and not on its length. The second set of values has scattering in proportion to the density of states, which in doped crystals missed measurements by more, nearly always falling short, and sometimes had the wrong sign.", "Doping only moves the Fermi level in the static crystal's bands, which is crude at 10²¹ per cm³. Phonon drag and polarons are left out, and whether the crystal can be so doped or so heated isn't calculated.", "The remaining notes are on the crystal's structure and ground state.", "In an intermetallic compound, boride, carbide or silicide of a transition metal, the gap in r²SCAN can be too wide as well as too narrow.", "With spin–orbit coupling a gap in r²SCAN is usually too narrow, so it needn't be nearer the real one than the gap without."], "caution": "Some of these results are doubtful; see the notes after them.", "values": {"net_doping_per_cm3": [1e+18, 1e+19, 1e+20, 1e+21], "seebeck_coefficient_microvolt_per_K": {"300 K": [-542, -348, -175, -56], "600 K": [-652, -464, -273, -118], "900 K": [-166, -457, -345, -170]}, "seebeck_coefficient_with_scattering_by_density_of_states_microvolt_per_K": {"300 K": [-433, -241, -93, 7], "600 K": [-559, -366, -180, -28], "900 K": [-274, -400, -249, -73]}, "seebeck_coefficient_by_axis_microvolt_per_K": {"a": {"300 K": [-539, -345, -175, -55], "600 K": [-654, -464, -273, -117], "900 K": [-230, -471, -344, -169]}, "c": {"300 K": [-558, -362, -174, -62], "600 K": [-642, -464, -272, -122], "900 K": [63, -388, -347, -176]}}, "conductivity_over_relaxation_time_1e18_per_ohm_m_s": {"300 K": [0.033, 0.33, 3.0, 20], "600 K": [0.024, 0.23, 2.2, 16], "900 K": [0.085, 0.17, 1.5, 11]}, "conductivity_over_relaxation_time_by_axis_1e18_per_ohm_m_s": {"a": {"300 K": [0.042, 0.42, 3.8, 25], "600 K": [0.03, 0.29, 2.8, 20], "900 K": [0.099, 0.22, 1.8, 14]}, "c": {"300 K": [0.015, 0.15, 1.5, 8.5], "600 K": [0.011, 0.11, 1.0, 7.2], "900 K": [0.055, 0.087, 0.69, 5.4]}}, "undoped_seebeck_coefficient_microvolt_per_K": {"600 K": -179, "900 K": -81}, "undoped_seebeck_coefficient_with_scattering_by_density_of_states_microvolt_per_K": {"600 K": -423, "900 K": -218}, "undoped_seebeck_coefficient_by_axis_microvolt_per_K": {"a": {"600 K": -273, "900 K": -150}, "c": {"600 K": 145, "900 K": 150}}, "undoped_conductivity_over_relaxation_time_1e18_per_ohm_m_s": {"600 K": 0.0034, "900 K": 0.082}, "undoped_conductivity_over_relaxation_time_by_axis_1e18_per_ohm_m_s": {"a": {"600 K": 0.004, "900 K": 0.095}, "c": {"600 K": 0.0023, "900 K": 0.057}}, "undoped_carriers_of_each_sign_per_cm3": {"600 K": 9.1e+16, "900 K": 3.1e+18}, "fermi_level_above_the_conduction_band_bottom_eV": {"300 K": [-0.09, -0.03, 0.05, 0.18], "600 K": [-0.26, -0.14, -0.01, 0.14], "900 K": [-0.37, -0.29, -0.11, 0.09]}, "conductivity_mass_in_electron_masses": {"300 K": [0.85, 0.86, 0.93, 1.4], "600 K": [1.2, 1.2, 1.3, 1.8], "900 K": [1.9, 1.9, 1.9, 2.5]}, "seebeck_mass_in_electron_masses": {"300 K": [1.5, 1.5, 1.7, 1.9], "600 K": [1.8, 1.8, 1.9, 2.2], "900 K": [2.2, 2.2, 2.3, 2.5]}, "highest_power_factor_over_relaxation_time_1e10_W_per_m_K2_s": {"300 K": 9.8, "600 K": 23, "900 K": 33}, "doping_at_that_power_factor_per_cm3": {"300 K": 2e+20, "600 K": 5e+20, "900 K": 1e+21}, "seebeck_coefficient_at_that_power_factor_microvolt_per_K": {"300 K": -138, "600 K": -154, "900 K": -170}, "gap_of_these_bands_eV": 0.81}, "structure": {"cell": {"a": 6.087, "c": 12.15}, "sites": [["Ti", "8c", 0, 0, 0.2438], ["Pt", "8d", 0.2412, 0.25, 0.125], ["Ga", "4a", 0, 0, 0], ["Sb", "4b", 0, 0, 0.5]], "relaxed_in": "r²SCAN", "starting_structure": "a calculated one from the Open Quantum Materials Database"}, "ground_state": {"method": "r²SCAN", "program": "dft", "energy_above_hull_meV_per_atom": 0, "magnetic_order": "none"}, "notes_on_the_results": {"notes": ["The undoped crystal's own electrons and holes change the coefficient by 10 μV/K or more up to 10¹⁹ per cm³ at 900 K, and the second set's often at heavier doping and lower temperature too. Those values hang on the gap, and on giving electrons and holes the same relaxation time. HSE06 gives these bands a gap of 1.34 eV.", "The bands have a gap of 0.81 eV, against a gap of 0.92 eV without spin–orbit coupling.", "Within 0.3 eV of their bottom, the conduction bands have minima at Γ (one valley), at the zone-boundary point k = (0, 0, 1) (one valley, shared by 2 bands, 0.04 eV higher), at Γ (one valley, 0.19 eV higher) and at the zone-boundary point k = (0, 0, 1) (one valley, shared by 2 bands, 0.22 eV higher). Here k is in the reciprocal axes of the conventional cell. Valleys with a barrier of under 15 meV between them count as one.", "The undoped values hang on the gap, and the coefficient above all on the assumption that electrons and holes have the same relaxation time. At 600 K they hold only for a perfect crystal, since a real one's defects can outnumber so few carriers. At 300 K the gap is too wide for the sums to give them.", "The highest power factor is sought among the dopings of 10¹⁷ to 10²¹ per cm³ that give the coefficient the carriers' own sign, and leave the Fermi level within 0.5 eV of the gap. At 900 K it is still rising at one of those limits."]}, "run_times": {"this_property": ["r²SCAN+SOC single point with band energies, 3 runs (12 atoms, 75 k-points): from 17 s (bands at 27 k-points) to 29 s (bands at 74 k-points) on 16 vCPUs, summing to 68 s.", "BoltzTraP2, band interpolation and Boltzmann transport (12 atoms, 36 bands, 91 irreducible k-points): 11 s on 4 vCPUs (Intel Xeon).", "BoltzTraP2, band interpolation and search for valleys (12 atoms, 36 bands, 91 irreducible k-points): 2 s on 4 vCPUs (Intel Xeon).", "Together these used 19 vCPU-minutes."]}}